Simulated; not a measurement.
{"formula": "C18H16N6", "space_group": "P2_1/c", "property": "effective masses", "method": {"name": "r²SCAN+rVV10 without spin–orbit coupling or phonons, as the bare bands' conductivity masses, averaged over each edge's carriers at 300 K", "program": "The DFT code and BoltzTraP2 26.3.1"}, "notes": ["A carrier's mass is the harmonic mean over directions.", "The distance to the next band is the least at one k-point, among the states within 0.1 eV of the edge.", "A density-of-states mass gives the effective density of states at 300 K, and can lie under the conductivity mass where a band isn't parabolic.", "Values are capped at 50 mₑ. A heavier mass is only rough, and the interpolation's noise can make it far too light.", "Coordinates of k are in the reciprocal axes of the conventional cell.", "The remaining notes are on the crystal's structure and ground state.", "In a crystal of molecules, the gap in r²SCAN+rVV10 was typically 35 to 45% narrower than by G₀W₀ in our tests."], "structure": {"cell": {"a": 5.078, "b": 16.621, "c": 9.003, "beta": 98.18}, "sites": [["C", "4e", 0.0791, 0.1029, 0.0306], ["C", "4e", 0.0758, 0.6616, 0.2567], ["C", "4e", 0.0941, 0.1079, 0.186], ["C", "4e", 0.0945, 0.0308, 0.5277], ["C", "4e", 0.1026, 0.6509, 0.5587], ["C", "4e", 0.2538, 0.7061, 0.3556], ["C", "4e", 0.2884, 0.0563, 0.2855], ["C", "4e", 0.3153, 0.1192, 0.669], ["C", "4e", 0.4059, 0.1235, 0.5328], ["H", "4e", 0.0719, 0.6697, 0.137], ["H", "4e", 0.115, 0.6473, 0.6799], ["H", "4e", 0.2049, 0.062, 0.9781], ["H", "4e", 0.2547, 0.5067, 0.7556], ["H", "4e", 0.3916, 0.7465, 0.3114], ["H", "4e", 0.3775, 0.1539, 0.7694], ["H", "4e", 0.4922, 0.0715, 0.27], ["H", "4e", 0.4524, 0.6624, 1.0103], ["N", "4e", 0.124, 0.0613, 0.6655], ["N", "4e", 0.2674, 0.0664, 0.4436], ["N", "4e", 0.2695, 0.7019, 0.5046]], "relaxed_in": "r²SCAN+rVV10", "starting_structure": "a measured one from the Crystallography Open Database"}, "values": {"electron_mass_mₑ": 8.7, "electron_masses_by_direction_mₑ": {"at 18° from the normal to the bc plane": 5.0, "at 18° from c": 8.2, "along b": 45}, "electron_density_of_states_mass_mₑ": 8.2, "effective_density_of_conduction_states_at_300_K_per_cm3": 5.9e+20, "conduction_bottom_at": "zone-boundary point k = (0, 0.5, 0)", "distance_to_the_next_conduction_band_eV": 0.0, "hole_mass_mₑ": 21, "hole_masses_by_direction_mₑ": {"at 4° from the normal to the bc plane": 8.7, "at 4° from c": 35, "along b": "over 50"}, "hole_density_of_states_mass_mₑ": 15, "effective_density_of_valence_states_at_300_K_per_cm3": 1.4e+21, "valence_top_at": "zone-boundary point k = (0.5, 0, 0)", "distance_to_the_next_valence_band_eV": 0.0}, "ground_state": {"method": "r²SCAN+rVV10", "program": "dft", "energy_above_hull_meV_per_atom": 214, "magnetic_order": "none"}, "notes_on_the_results": {"notes": ["Two bands meet at the conduction bottom, to within 5 meV.", "Holes, whose edge lies at the zone-boundary point k = (0.5, 0, 0): 8.71 mₑ at 4° from the normal to the bc plane, 35.2 at 4° from c and 530 along b, with a harmonic mean of 20.7. Their density-of-states mass, with all bands and valleys, is 14.5 mₑ. At the edge's own wavevector, the next band lies 0.01 eV lower. Among the states within 0.1 eV of the edge, that vertical distance falls to zero."], "on_the_method": {"known_error": "We have no test on crystals of molecules or on bands as narrow as its electrons' and holes', whose masses depend strongly on the functional, and whose real carriers often hop as small polarons."}}, "run_times": {"this_property": ["r²SCAN+rVV10 single point with band energies, 5 runs (80 atoms, 18 k-points): from 12 s (bands at 18 k-points) to 78 s (bands at 197 k-points) on 16 vCPUs (AMD EPYC), summing to 3.7 min.", "BoltzTraP2, band interpolation and Boltzmann transport (80 atoms, 10 bands, 207 irreducible k-points): 4 s on 4 vCPUs (AMD EPYC).", "Together these used 59 vCPU-minutes."]}}